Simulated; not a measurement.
{"formula": "SnNb3S6", "space_group": "P6_3/mcm", "property": "orbital make-up of the electronic states", "method": {"name": "r²SCAN, with Löwdin's projections of the states", "program": "our DFT code", "known_error": "In our tests on 61 crystals, our DFT code and VASP agreed within 0.05 eV on a centre and 1 point on a share nine times in ten, but another choice of orbitals often changes a share by 10 to 60% of itself, and typically moves a centre by 0.1 eV, or by 0.3 for an early metal's d and 0.7 for a metal's p."}, "notes": ["Our DFT code projects the states on free atoms' orbitals, made orthogonal by Löwdin's method, and our own script averages over energy, so counts and shares are approximate.", "A shell's centre is the mean energy of the middle 80% of its filled states, over all its element's atoms, and its marks are the means around their 10% and 90% points. Its count includes its share of the bonds, so a formally empty shell has one too.", "Energies are from the Fermi level, and states are counted down to −17 eV. A shell may have gaps between its marks, so its centre is a mean and needn't be a level. Weight in a distant band can pull a mark far out, and the centre too.", "Densities of states are of both spins, and are converged to about 5%, except beside narrow peaks and in dips. Those at the Fermi level are averaged over about 0.1 eV, so beside a steep edge they take in its tail.", "The rest of the states lies in shells that aren't named, such as most elements' outer s, or in no orbital, as between the atoms. Most metals' empty p shells aren't projected on, so their neighbours' counts and shares take in part of that weight.", "These states are calculated without spin–orbit coupling, which would split Sn 5p."], "structure": {"cell": {"a": 5.827, "c": 14.479}, "sites": [["Sn", "2b", 0, 0, 0], ["Nb", "2a", 0, 0, 0.25], ["Nb", "4c", "1/3", "2/3", 0.25], ["S", "12k", 0.3347, 0, 0.1428]], "relaxed_in": "r²SCAN", "starting_structure": "a calculated one from the Materials Project"}, "values": {"filled_shells": {"Sn 5s": {"electrons_per_atom": 1.9, "centre_eV": -5.78, "lower_mark_eV": -9.4, "upper_mark_eV": -1.3}, "Sn 5p": {"electrons_per_atom": 1.5, "centre_eV": null, "lower_mark_eV": null, "upper_mark_eV": -1.5}, "Nb 4d": {"electrons_per_atom": 4.1, "centre_eV": null, "lower_mark_eV": null, "upper_mark_eV": -0.3}, "S 3p": {"electrons_per_atom": 4.4, "centre_eV": -3.65, "lower_mark_eV": -5.7, "upper_mark_eV": -1.9}}, "states_at_the_fermi_level_per_eV_per_atom": 0.29, "mean_states_per_eV_per_atom_in_ranges_from_the_fermi_level": {"−1.5 to 0 eV": 0.42, "−0.3 to 0 eV": 0.4, "0 to 0.3 eV": 0.2, "0 to 1.5 eV": 0.081}, "shares_at_the_fermi_level_percent": {"Nb 4d": 77, "S 3p": 16, "Sn 5p": 3, "Sn 5s": 1, "the rest": 4}, "states_at_the_fermi_level_per_eV_per_atom_of_its_element": {"Sn 5s": 0.017, "Sn 5p": 0.083, "Nb 4d": 0.74, "S 3p": 0.076}}, "ground_state": {"method": "r²SCAN", "program": "our DFT code", "energy_above_hull_meV_per_atom": 0, "magnetic_order": "none"}, "notes_on_the_results": {"notes": ["Part of Sn 5p lies far down, among the s bands, which pull its lower mark down to −13.5 eV, and can pull its centre too, which comes out at −5.32 eV, so neither is given as a value.", "Part of Nb 4d lies far down, among the s bands, which pull its lower mark down to −9.0 eV, and can pull its centre too, which comes out at −2.96 eV, so neither is given as a value.", "Within 1.5 eV of the Fermi level the density of states, per eV and atom and averaged over about 0.1 eV, is highest (1.04) at −0.50 eV. It stays above half of that from −0.72 to −0.28 eV. Unaveraged, it is under 0.002, as in a gap or a very light band, from about +0.93 to +1.18 eV."]}, "run_times": {"this_property": ["Our DFT code, r²SCAN single point with density of states (20 atoms, 147 k-points, 845-point k-mesh for the density of states): 21 s on 16 vCPUs (AMD EPYC)."]}}